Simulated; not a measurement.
{"material": "Hf0.5Zr0.5O2 with Nd on 18.8% of the cation sites and compensating vacancies on 4.69% of the O sites, stress-free", "series": ["Hf0.5Zr0.5O2 with 6 X on cation sites and 3 anion vacancies, in a cell of 32 formula units, stress-free: the element X changes", "Hf0.5Zr0.5O2 with 2n Nd on cation sites and n anion vacancies, in a cell of 32 formula units, stress-free: the number n changes", "Fluorite oxides with 6 Nd on cation sites and 3 anion vacancies, in a cell of 32 formula units, stress-free: the host changes"], "method": "Plane-wave PAW DFT in our DFT code, with static nuclei, in a neutral periodic cell of 32 formula units, Hf13Zr13Nd6O61. Structures were searched with the learned potential PET-MAD, which also proposed the steps, and relaxed on r²SCAN+rVV10's forces at the k-point (¼, ¼, ¼). Values in r²SCAN, PBEsol and LDA are each relaxed again in that functional, on its own lattice, and HSE06's are single points on the r²SCAN+rVV10 structures. Energies, gaps and charges are taken on four k-points that include Γ, after a search for lower electronic states, which also tries spin in the main method, and in the others if the gap is narrow. A gap is between the last filled and the first empty level there, a defect's included. The smooth cutoff is centred at 570 eV, or 510 eV in HSE06. The cell's edges are free and its angles held. The polar phase's long axis is a, its polar and spacer layers alternate along b, and its polar axis is c. Space groups are those of the pure oxides. The starting state was tested for a plateau by relaxing its atoms further, towards 0.001 eV/Å, and then its cell if they moved, and any fall of over 0.5 meV per formula unit was kept. The reversed states and any minimum on a route weren't tested so. The cations are in one fixed quasi-random arrangement. The 4f shell of Nd is held in the core. Coordinations are Hoppe's effective ones, with their weighted bond lengths. The dopants' and vacancies' sites aren't searched again in the reversed state, so it can differ in energy. Uniform reversal is a climbing elastic band on which the rows of anions along c are held in step, as is the ions' net shift along a and b. The atoms are otherwise free. A barrier is its top over the starting state. That top wasn't tested for a second unstable direction, so a lower way may lie beside it. The polarisation is half the charge that a reversal moves along c, by Berry phases. Those phases, and the images' and the reversed state's energies, are at (¼, ¼, ¼). The steepest slope is the field along c at which the band's own path would run downhill throughout. Nothing is relaxed in a field, so it only estimates the intrinsic coercive field. Real films switch by nuclei and moving walls, at lower fields.", "known_errors": ["The checks against measurements give mean differences, for r²SCAN+rVV10 unless another method is named. Our marks were set beforehand. A value's is in brackets, and changes between compositions or stresses have to be within 50% of their size, with 80% going the right way.", "The polarisation by the tetragonal route, against spontaneous ones inferred from Y-doped HfO2 films: 12% off on 3 values (mark 20%). This met our marks.", "That polarisation, against √3 times the remanent one of (111) HfO2 films with Ce, Y or Zr: 2.1 times as large on 5 values (mark 20%); the changes are 46% off; 2 of 2 go the right way. This missed our marks. A remanent value counts only the part of a film that is polar and switches.", "The steepest slope of a uniform reversal's energy against its polarisation, on the route where it's least, against the coercive fields along c of (111) HfO2 films with Ce, Y or Zr: 7.7 times as large on 5 values (mark 50%). This missed our marks. Films switch by nuclei and moving walls.", "Barriers have no measured values. Other dopants weren't checked, nor the effects of vacancies or strain.", "VASP's r²SCAN+rVV10 differs by 4% on 22 barriers (of 74 meV per formula unit on average).", "In undoped crystals, on 24 barriers (of 106 meV per formula unit on average), the differences from the RPA are 5% for r²SCAN+rVV10, 7% for r²SCAN, 5% for PBEsol, 9% for LDA and 12% for HSE06.", "The free path is searched twice, the second time harder, and the lower sound one is kept. ", "Our DFT code warns that the Berry phases' mesh is coarse, but 2×2×4 k-points changed 15 polarisations by 0.3% at most.", "Another quasi-random arrangement of the dopants changed 48 uniform barriers by 11% on average, and 37 meV per formula unit at most."], "doubts": ["Some of these results are doubtful; see the notes after them."], "starting_state": {"r²SCAN+rVV10": {"a_b_c_A": [5.255, 5.15, 5.176], "volume_per_cation_site_A3": 35.02, "by_element": {"Nd": {"coordination": 7.2, "bond_A": 2.388, "bader_charge_e": 2.21}, "Hf": {"coordination": 6.5, "bond_A": 2.129, "bader_charge_e": 2.72}, "Zr": {"coordination": 6.4, "bond_A": 2.14, "bader_charge_e": 2.68}, "O": {"coordination": 3.3, "bond_A": 2.16, "bader_charge_e": -1.37}}, "mean_anion_shifts_from_fluorite_A": {"tetragonal_along_a": 0.235, "polar_along_c": 0.162, "antipolar_along_c": 0.172}}, "gap_eV": {"r²SCAN+rVV10": 4.06, "HSE06": 5.19}}, "uniform_reversal": {"by the tetragonal structure": {"motion": "The threefold oxygens go back through their fluorite sites, and the same layers end polar.", "no_band_to_a_reversed_state": "In r²SCAN+rVV10 the reversed state relaxed to a structure nearer to the tetragonal phase. It ended 0.41 Å rms from the pure tetragonal phase, with 7 atoms over 0.7 Å from its sites, and 29% of the way to the antipolar phase.", "r²SCAN+rVV10": {"tetragonal_minimum": "a distorted one, in which only 49% of the Hf and Zr that could have eight bonds keep them", "anions'_mean_travel_against_the_cations_A": 0.103, "effective_charge_of_an_anion_over_that_travel_e": -2.06, "images": {"charge_switched_uC_per_cm2": [0.0, 2.5, 5.3, 8.6, 11.9, 15.4, 18.6], "energy_meV_per_formula_unit": [0.0, 1.5, 4.6, 6.0, 4.1, -0.6, -3.3], "largest_force_left_eV_per_A": 0.06}}, "top": {"r²SCAN+rVV10": {"a_b_c_A": [5.223, 5.161, 5.18], "volume_per_cation_site_A3": 34.91, "by_element": {"Nd": {"coordination": 7.3, "bond_A": 2.387, "bader_charge_e": 2.21}, "Hf": {"coordination": 6.4, "bond_A": 2.128, "bader_charge_e": 2.72}, "Zr": {"coordination": 6.4, "bond_A": 2.147, "bader_charge_e": 2.68}, "O": {"coordination": 3.3, "bond_A": 2.163, "bader_charge_e": -1.37}}, "mean_anion_shifts_from_fluorite_A": {"tetragonal_along_a": 0.195, "polar_along_c": 0.109, "antipolar_along_c": 0.11}}, "gap_eV": {"r²SCAN+rVV10": 4.27, "HSE06": 5.4}}}, "with the layers changing roles": {"motion": "The spacer layers turn polar as the polar ones turn into spacers. Halfway is the Pbcn structure, or the tetragonal one where the antipolar shift vanishes.", "no_band_to_a_reversed_state": "In r²SCAN+rVV10 the reversed state relaxed to a structure nearer to the tetragonal phase. It ended 0.33 Å rms from the pure tetragonal phase, with 4 atoms over 0.7 Å from its sites, and 21% of the way to the polar phase."}, "across the cation planes": {"motion": "The threefold oxygens go on through a plane of cations, by the Pbcm structure. That moves charge the opposite way to the other two routes.", "no_band_to_a_reversed_state": "In r²SCAN+rVV10 the reversed state relaxed to a structure nearer to the tetragonal phase. It ended 0.40 Å rms from the pure tetragonal phase, with 7 atoms over 0.7 Å from its sites, and 23% of the way to the polar phase."}}, "notes_on_the_results": {"doubts": ["The cell that is listed as the polar phase is strongly distorted, and lies 44% of the way to the tetragonal phase. The other energies count from it.", "In PBEsol, the polar phase distorted past our own limits for counting it as that phase, or changed its variant. It ended 0.35 Å rms from the pure polar phase, with 7 atoms over 0.7 Å from its sites, and 46% of the way to the tetragonal phase.", "In LDA, the polar phase relaxed to a structure nearer to the tetragonal phase. It ended 0.31 Å rms from the pure tetragonal phase, with 3 atoms over 0.7 Å from its sites, and 21% of the way to the polar phase."]}, "run_times": ["tighter r²SCAN+rVV10 relaxations of the phases in our DFT code, 11 runs (93 atoms): 62 to 263 s each on 8 vCPUs (AMD EPYC, Intel Xeon).", "one route's r²SCAN+rVV10 relaxations and elastic bands in our DFT code, with starts and steps from PET-MAD, 3 runs (93 atoms): 373 to 1,454 s each on 8 vCPUs (AMD EPYC).", "r²SCAN+rVV10 single points in our DFT code, with a search for lower electronic states and Bader charges (93 atoms): 840 s on 16 vCPUs (AMD EPYC).", "the phases, bands and saddle relaxed again in r²SCAN, in our DFT code, with steps from PET-MAD (93 atoms): 288 s on 8 vCPUs (AMD EPYC).", "tighter r²SCAN relaxations of the phases in our DFT code (93 atoms): 370 s on 8 vCPUs (Intel Xeon).", "r²SCAN single points in our DFT code, with a search for lower electronic states (93 atoms): 173 s on 16 vCPUs (AMD EPYC).", "the phases, bands and saddle relaxed again in PBEsol, in our DFT code, with steps from PET-MAD (93 atoms): 320 s on 8 vCPUs (AMD EPYC).", "tighter PBEsol relaxations of the phases in our DFT code (93 atoms): 97 s on 8 vCPUs (Intel Xeon).", "PBEsol single points in our DFT code, with a search for lower electronic states (93 atoms): 80 s on 16 vCPUs (AMD EPYC).", "the phases, bands and saddle relaxed again in LDA, in our DFT code, with steps from PET-MAD (93 atoms): 415 s on 8 vCPUs (AMD EPYC).", "tighter LDA relaxations of the phases in our DFT code (93 atoms): 93 s on 8 vCPUs (Intel Xeon).", "LDA single points in our DFT code, with a search for lower electronic states (93 atoms): 67 s on 16 vCPUs (AMD EPYC).", "HSE06 single points in our DFT code, with a search for lower electronic states (93 atoms): 40 s on one H200.", "r²SCAN+rVV10 single points in our DFT code, with a search for lower electronic states and Berry phases (93 atoms): 255 s on 16 vCPUs (AMD EPYC).", "r²SCAN+rVV10 single points in our DFT code, with a search for lower electronic states, 2 runs (93 atoms): 151 to 192 s each on 16 vCPUs (AMD EPYC, Intel Xeon 6975P-C)."]}